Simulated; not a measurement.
{"formula": "YbSe", "space_group": "Fm-3m", "property": "the elastic constants, and the bulk, shear and Young's moduli", "method": {"name": "small strains, starting from the crystal as relaxed in vdW-DF3-opt2", "program": "VASP 6.6.1", "run_in": "vdW-DF3-opt2", "as_run": ["VASP strained the relaxed crystal, in vdW-DF3-opt2."], "in_general": "The cell is strained slightly along each independent direction, its atoms are relaxed, and the elastic constants are read from the stresses, in the ground state's own method and magnetic order. The moduli are Hill's means for a dense polycrystal at 0 K. They say how a perfect crystal gives at first, and nothing of when it yields or breaks. Our DFT code, VASP or ABINIT gives the forces and stresses, and our own scripts fit the constants to them. Outside our DFT code they also relax the atoms, and they correct VASP's stress for its cutoff."}, "notes": ["VASP strained the relaxed crystal, in vdW-DF3-opt2."], "structure": {"cell": {"a": 5.781}, "sites": [["Yb", "4a", 0, 0, 0], ["Se", "4b", 0.5, 0.5, 0.5]], "relaxed_in": "vdW-DF3-opt2", "starting_structure": "a measured one from the Crystallography Open Database"}, "values": {"bulk_modulus_in_GPa": 57, "shear_modulus_in_GPa": 43, "Young's_modulus_in_GPa": 103}, "notes_on_the_results": {"notes": ["Elastic constants in GPa (atoms relaxed under strains of about 2%): C₁₁ = 155, C₁₂ = 8.8, C₄₄ = 29.6.", "A polycrystal, by Hill's mean: bulk modulus 57.4 GPa, shear modulus 42.9 GPa, Young's modulus 103 GPa, Poisson's ratio 0.20."]}, "run_times": {"this_calculation": ["The learned potential PET-OMat, finite-difference Hessian to precondition DFT's relaxation, 2 runs (2 atoms): 1 s each on 4 vCPUs (AMD EPYC).", "VASP, vdW-DF3-opt2 relaxation in a fixed cell for the elastic constants, 2 runs (2 atoms, 20×20×20 k-mesh, 1 step): 3.0 to 3.5 min each on 16 vCPUs (Intel Xeon).", "Together these used 1.7 vCPU-hours."]}}